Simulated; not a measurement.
{"formula": "Sr5Bi2O2", "space_group": "P4/mmm", "property": "dielectric response", "method": {"name": "r²SCAN perturbation theory for the field, and r²SCAN+rVV10 finite displacements for the vibrations, at 0 K", "program": "dft", "known_error": "In our tests against measurements, in r²SCAN, electronic permittivities of main-group and closed-shell compounds were typically 4% too high (65 crystals), and static ones under 20 were 4% off (85, mostly measured at room temperature)."}, "notes": ["In our tests on crystals that have gaps under 1.5 eV and no Pb or Bi, the electronic permittivity was up to 40% off.", "The indices and the reflectance, at normal incidence, hold well below the gap and above the vibrations, and the polarisability is by Clausius and Mossotti's relation. A single permittivity is a mean over directions, and the single index and the reflectance follow from the mean electronic permittivity. The principal indices are listed lowest first, and the birefringence is their spread.", "Tensors have x along a and y in the plane of a and b, and a Born tensor is that of the atom at its site's listed position, with a row for each direction of the field. An element's sites are numbered in the structure's order.", "The listed frequencies are harmonic, at Γ and transverse, with each degenerate set given once. Stability away from Γ wasn't calculated.", "The remaining notes are on the crystal's structure and ground state.", "The ground state's two gaps alone don't show whether spin–orbit coupling has inverted the bands.", "Without spin–orbit coupling, the gap in r²SCAN+rVV10 of a compound of Pb, Bi or Po can be far wider than the real one, as it is in PbTe and Bi₂Te₃.", "With spin–orbit coupling a gap in r²SCAN+rVV10 is usually too narrow, unless the bands are inverted, so it needn't be nearer the real one than the gap without."], "caution": "Some of these results are doubtful; see the notes after them.", "structure": {"cell": {"a": 5.063, "c": 10.015}, "sites": [["Sr", "1a", 0, 0, 0], ["Sr", "4i", 0, 0.5, 0.2794], ["Bi", "1c", 0.5, 0.5, 0], ["Bi", "1d", 0.5, 0.5, 0.5], ["O", "2g", 0, 0, 0.2404]], "relaxed_in": "r²SCAN+rVV10", "starting_structure": "a calculated one from the Alexandria database"}, "values": {"static_permittivity": 18.2, "electronic_permittivity": 7.44, "ionic_permittivity": 10.8, "refractive_index": 2.73, "principal_refractive_indices": [2.652, 2.652, 2.874], "birefringence": 0.222, "reflectance_below_the_gap": 0.215, "electronic_polarisability_Å3_per_formula_unit": 41.8, "static_permittivity_tensor": [[19.0, 0, 0], [0, 19.0, 0], [0, 0, 16.7]], "electronic_permittivity_tensor": [[7.04, 0, 0], [0, 7.04, 0], [0, 0, 8.26]], "born_charges_e": [{"site": "Sr1", "mean": 2.27, "tensor": [[2.5, 0, 0], [0, 2.5, 0], [0, 0, 1.81]]}, {"site": "Sr2", "mean": 2.36, "tensor": [[2.51, 0, 0], [0, 2.06, 0], [0, 0, 2.53]]}, {"site": "Bi1", "mean": -3.07, "tensor": [[-3.0, 0, 0], [0, -3.0, 0], [0, 0, -3.2]]}, {"site": "Bi2", "mean": -2.77, "tensor": [[-2.3, 0, 0], [0, -2.3, 0], [0, 0, -3.72]]}, {"site": "O", "mean": -2.94, "tensor": [[-3.17, 0, 0], [0, -3.17, 0], [0, 0, -2.49]]}], "infrared_active_frequencies_cm-1": [55, 67, 86, 105, 110, 154, 171, 213, 333], "permittivity_that_each_adds": [0.77, 1.3, 3.15, 0.0, 0.68, 0.02, 0.32, 4.01, 0.49], "other_optical_frequencies_cm-1": [72, 75, 90, 134, 149, 223, 398], "highest_polar_longitudinal_frequency_cm-1": 364}, "ground_state": {"method": "r²SCAN+rVV10", "program": "dft", "energy_above_hull_meV_per_atom": 61, "magnetic_order": "none"}, "notes_on_the_results": {"notes": ["The least direct gap is only 0.96 eV in r²SCAN+rVV10, whose gaps are usually too narrow, and spin–orbit coupling is left out, so the electronic permittivity and the figures that follow from it may be far off.", "Of the 10.8 that the ions add to the mean permittivity, 4.01 comes from the vibration at 213 cm⁻¹ (kinetic energy 95% O), 3.15 from that at 86 cm⁻¹ (52% Sr and 47% Bi) and 1.30 from that at 67 cm⁻¹ (81% Bi and 18% Sr). The lowest vibration that adds 0.1 or more is at 55 cm⁻¹ (83% Bi and 17% Sr), and adds 0.77. The polar vibrations' mean frequency, weighted by what each adds and taken over inverse squares, is 97 cm⁻¹.", "The lowest optical vibration's kinetic energy is 83% Bi and 17% Sr, and the highest one's 96% O.", "Spin–orbit coupling more than halves the gap in r²SCAN+rVV10, so these values, which leave it out, may be far off.", "The structure's symmetry forbids piezoelectricity."]}, "run_times": {"this_property": ["r²SCAN+rVV10 finite-difference Γ-point phonons with their ground state (9 atoms, 100 k-points): 49 s on 16 vCPUs (AMD EPYC).", "r²SCAN DFPT permittivity and Born charges with their ground state (9 atoms, 100 k-points, 405-point k-mesh for the density and further k-points of its own for the field's response): 69 s on 16 vCPUs (AMD EPYC).", "Together these used 31 vCPU-minutes."]}}